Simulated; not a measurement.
{"formula": "Ti6FeNi", "space_group": "I4/mmm", "property": "electric field gradients and quadrupole couplings", "method": {"name": "r²SCAN", "program": "our DFT code", "known_error": "In our tests on 74 crystals, none a known magnet or with a U, 83 quadrupole couplings lay typically 10% from the measured ones, but small ones can be far off, and in four salts with nearly degenerate d orbitals Fe's Mössbauer splittings were mostly 1.6 to 3 times too large."}, "notes": ["The gradients are for atoms at rest. Vzz is the tensor's principal value of largest size. A coupling is the size of eQVzz/h, for the isotope's tabulated quadrupole moment Q (Stone, IAEA, INDC(NDS)-0833, 2021). A site's number counts its element's sites in the structure's order.", "The gradient at Ni is less sure than the known error says. In our repeats of gradients over 0.3 × 10²¹ V/m² that passed our other checks, our DFT code's and VASP's sizes differed by over a quarter at 17 of 48 sites of Ni and 12 of 44 of Ir, against 4% of all others.", "The gradients are those of the magnetic state, whose order, uneven filling of the orbitals or slight distortion can give a site a gradient or an asymmetry that the structure's symmetry forbids. Where it makes a site's atoms differ, the largest is given. An NQR line leaves out the hyperfine field of that order, which would split it.", "The remaining notes are on the crystal's structure and ground state.", "r²SCAN puts the magnetic metals Cr, Fe and Co too low in energy beside many of their compounds, so one that has been made can seem unstable, most of all where that element is among its competing phases.", "r²SCAN can give a metal moments that are too large, or that the real one lacks, and can choose the wrong order."], "caution": "Some of these results are doubtful; see the notes after them.", "values": {"sites": {"Ti1": {"Vzz_1e21_V_per_m2": 0.98, "asymmetry": 0.0, "Vzz_axis": "along c", "isotope": "49Ti", "quadrupole_coupling_size_MHz": 5.87, "highest_NQR_line_MHz": 1.26}, "Ti2": {"Vzz_1e21_V_per_m2": 0.83, "asymmetry": 0.47, "Vzz_axis": "along c", "isotope": "49Ti", "quadrupole_coupling_size_MHz": 4.96, "highest_NQR_line_MHz": 1.04}, "Fe": {"Vzz_1e21_V_per_m2": -1.43, "asymmetry": 0.0}, "Ni": {"Vzz_1e21_V_per_m2": 1.94, "asymmetry": 0.0, "isotope": "61Ni", "quadrupole_coupling_size_MHz": 7.59, "highest_NQR_line_MHz": 3.8}}}, "structure": {"cell": {"a": 4.221, "c": 13.592}, "sites": [["Ti", "4e", 0, 0, 0.248], ["Ti", "8g", 0, 0.5, 0.1097], ["Fe", "2a", 0, 0, 0], ["Ni", "2b", 0, 0, 0.5]], "relaxed_in": "r²SCAN", "starting_structure": "a calculated one from the Alexandria database"}, "ground_state": {"method": "r²SCAN", "program": "our DFT code", "energy_above_hull_meV_per_atom": 53, "magnetic_order": "antiferromagnetic", "kind_of_order_is_decided_in_this_method": false}, "notes_on_the_results": {"notes": ["At Fe and Ni, a coarser mesh of k-points may change the gradient by up to a quarter, or by 0.04 × 10²¹ V/m² where it is small.", "The remaining notes are on the crystal's structure and ground state.", "The magnetic order is undecided, since the lowest states are too close to rank with confidence."]}, "run_times": {"this_property": ["Our DFT code, r²SCAN single point with electric field gradients, 2 runs (16 atoms, spin-polarised): 43 s (392 k-points) and 61 s (768 k-points) on 16 vCPUs (AMD EPYC)."]}}